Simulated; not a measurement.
{"formula": "Au2PdAl", "space_group": "Fmmm", "property": "plasma frequency and Fermi velocity", "method": {"name": "r²SCAN", "program": "The DFT code and BoltzTraP2 26.3.1", "known_error": "In our tests on 28 metals, its plasma frequencies missed the measured ones by 13% in the median and were mostly too high, most of all in the magnets Fe and FeSn, at 1.7 and 2.6 times the measured."}, "notes": ["BoltzTraP2 interpolated the bands from 5373 irreducible k-points. The sums over the Fermi surface are at 300 K, without spin–orbit coupling. The plasma frequency is Drude's, unscreened. All electrons are taken to have one mean free path λ, which isn't calculated. Correlations that make electrons heavier are left out."], "structure": {"cell": {"a": 7.741, "b": 7.933, "c": 8.354}, "sites": [["Au", "8f", 0.25, 0.25, 0.25], ["Au", "8g", 0.1882, 0, 0], ["Pd", "8h", 0, 0.3122, 0], ["Al", "8i", 0, 0, 0.2596]], "relaxed_in": "r²SCAN", "starting_structure": "a calculated one from the Alexandria database"}, "values": {"plasma_frequency_eV": 5.53, "rms_fermi_velocity_1e5_m_per_s": 8.03, "resistivity_times_mean_free_path_1e-16_ohm_m2": 13.7, "lowest_plasma_frequency_eV": 4.91, "highest_plasma_frequency_eV": 6.43, "resistivity_times_mean_free_path_along_best_axis_1e-16_ohm_m2": 11.0, "resistivity_times_mean_free_path_along_worst_axis_1e-16_ohm_m2": 15.9}, "ground_state": {"method": "r²SCAN", "program": "dft", "energy_above_hull_meV_per_atom": 36, "magnetic_order": "none"}, "notes_on_the_results": {"notes": ["The plasma frequency is 6.43 eV along c, 5.12 along b and 4.91 along a, with a root mean square of 5.53. On their own k-mesh, these sums have 0.29 states per eV and atom at the Fermi level.", "The resistivity times λ is 11.0 × 10⁻¹⁶ Ω m² along c, 15.2 along a and 15.9 along b, with a harmonic mean of 13.7."]}, "run_times": {"this_property": ["r²SCAN single point with band energies (8 atoms, 7×7×7 k-mesh, bands at 110 k-points): 17 s on 4 vCPUs (AMD EPYC).", "r²SCAN single point with band energies, 12 runs (8 atoms, 7×7×7 k-mesh): from 12 s (bands at 280 k-points) to 21 s (bands at 1,343 k-points) on 16 vCPUs (AMD EPYC), summing to 3.0 min.", "BoltzTraP2, band interpolation and Boltzmann transport, 4 runs (8 atoms, 4 bands): from 10 s (110 irreducible k-points) to 27 s (1,963 irreducible k-points) on 4 vCPUs (AMD EPYC), summing to 60 s.", "BoltzTraP2, band interpolation and Boltzmann transport (8 atoms, 4 bands, 5,373 irreducible k-points): 84 s on 32 vCPUs (AMD EPYC).", "Together these used 98 vCPU-minutes."]}}